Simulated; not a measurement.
{"formula": "LaBiCu2O2S2", "space_group": "P4mm", "property": "self-trapping of a carrier as a small polaron", "of": {"carrier": "electron"}, "method": {"name": "r²SCAN supercell at one k-point, searched from several distortions in PBEsol, with the carrier's self-interaction avoided by taking its energy from an orbital of the distorted, neutral cell and its forces from a run with a twentieth of it", "program": "VASP 6.6.1, with our DFT code for the permittivities", "known_error": "In 34 cases in oxides and halides, of which only three were free holes, it agreed with measurement on whether a carrier traps itself."}, "notes": ["A starting distortion around a single atom was calculated for La, Bi and Cu, and for no other element.", "Only a few of the crystal's bonds and sites were distorted, so a trap elsewhere isn't ruled out.", "The values leave out spin–orbit coupling.", "The remaining notes are on the crystal's structure and ground state.", "r²SCAN binds monovalent Cu in oxides too weakly against divalent Cu and the metal, by about 0.1 eV for each Cu atom in our test against measurement. So it makes Cu₂O unstable against CuO and Cu, though the real one is stable.", "The ground state's two gaps alone don't show whether spin–orbit coupling has inverted the bands.", "r²SCAN puts Cu's and Ag's filled d levels too high, so such a compound's gap is typically 0.6 to 1.1 eV too narrow, and can close.", "With spin–orbit coupling a gap in r²SCAN is usually too narrow, unless the bands are inverted, so it needn't be nearer the real one than the gap without."], "values": {"trapping_energy_eV": 0.0}, "structure": {"cell": {"a": 3.924, "c": 8.579}, "sites": [["La", "1a", 0, 0, 0], ["Bi", "1b", 0.5, 0.5, 0.2965], ["Cu", "2c", 0.5, 0, 0.6567], ["O", "2c", 0.5, 0, 0.1614], ["S", "1a", 0, 0, 0.5071], ["S", "1b", 0.5, 0.5, 0.8286]], "relaxed_in": "r²SCAN", "starting_structure": "a calculated one from the Open Quantum Materials Database"}, "ground_state": {"method": "r²SCAN", "program": "our DFT code", "energy_above_hull_meV_per_atom": 2, "magnetic_order": "none"}, "notes_on_the_results": {"notes": ["The supercell has 64 atoms, and its images lie 11.1 Å apart. In that cell, at one mean-value k-point, away from Γ, VASP relaxed five starting distortions with PBEsol, in which none bound the electron, and then the likeliest of them with r²SCAN. In r²SCAN, at that k-point, the undistorted cell's lowest empty orbital is 61% on Bi, 15% on S, 13% on Cu and 10% on O, counting only what lies within spheres about the atoms, which would miss much of it if it is s-like.", "No self-trapped electron was found. From the likeliest starting structure it spread too far to count as localised in both functionals, even when the forces that it exerts on the atoms were artificially increased. So the trapping energy is given as 0. A large polaron, wider than the cell, isn't ruled out."]}, "run_times": {"this_property": ["Our DFT code, r²SCAN single point, 2 runs (8 atoms): 11 s (64 k-points) and 16 s (294 k-points) on 4 vCPUs (Intel Xeon).", "Our DFT code, r²SCAN DFPT Γ-point phonons, permittivity and Born charges with their ground state (8 atoms, 294 k-points, further k-points of its own for the field's response): 53 s on 16 vCPUs (AMD EPYC)."]}}